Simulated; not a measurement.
{"formula": "Ti2AuC", "space_group": "R-3m", "property": "relaxed structure and formation energy", "method": {"name": "r²SCAN", "program": "our DFT code", "known_error": "On alloys and other crystals with few anions or none in our tests, it missed measured formation enthalpies by 0.05 eV per atom and volumes by 1.5% on average. Its competing phases and elements may have used any of our builds. Put on one zero, their energies agreed within 0.13 meV per atom in nine of ten, but about one magnetic run in fifty ended in another state."}, "notes": ["A learned potential took the relaxation's first steps, and DFT finished it. No distortion of lower symmetry was looked for, except any that an order of spins or orbitals brings, so the crystal may be unstable against one.", "The values with spin–orbit coupling rest on a further run, with no atom moved. All the others leave it out. In our tests on six compounds, our DFT code and VASP differed by 0.01 eV per atom on average in the coupling's effect on the formation energy.", "The hull is built from a list of measured and predicted phases of these elements, in the same method. Most of those were relaxed by a learned potential and then loosely by DFT, which in a few left the potential's cell as it was.", "In our tests the cohesive energies of 22 transition metals missed by 0.4 eV per atom on average, and a compound carries its elements' errors in proportion.", "The states at the Fermi level are averaged over about 0.1 eV.", "The formation energy is relative to ω-Ti (lower in r²SCAN than its usual form), fcc Au and graphite."], "values": {"formation_energy_eV_per_atom": -0.734, "energy_above_hull_meV_per_atom": 31, "cohesive_energy_eV_per_atom": 5.84, "band_gap_eV": 0.0, "states_at_fermi_level_per_eV_per_atom": 0.77, "unenhanced_sommerfeld_coefficient_mJ_per_K2_per_mol_of_atoms": 1.82, "density_g_per_cm3": 9.11, "volume_Å3_per_atom": 13.88, "magnetic_order": "none", "formation_energy_with_spin_orbit_eV_per_atom": -0.747, "band_gap_with_spin_orbit_eV": 0.0, "states_at_fermi_level_with_spin_orbit_per_eV_per_atom": 0.78, "dimensions_of_bonding": 3, "is_polar": false, "nearest_neighbours_Å": {"Ti–C": 2.12, "Ti–Au": 2.85}, "neighbours": {"Ti": "3 C at 2.12 Å, 3 Au at 2.85 Å and 9 Ti (3 at 2.93 and 6 at 3.07 Å)", "Au": "6 Ti at 2.85 Å and 6 Au at 3.07 Å [cuboctahedron]", "C": "6 Ti at 2.12 Å [CTi₆ octahedron]"}, "lowest_mixture_of_other_formulas": [{"formula": "Ti6C5", "space_group": "C2/m", "share_of_atoms": 0.423, "formation_energy_eV_per_atom": -0.984, "structure_is_from": "Alexandria"}, {"formula": "Ti3AuC", "space_group": "Pm-3m", "share_of_atoms": 0.288, "formation_energy_eV_per_atom": -0.721, "structure_is_from": "Alexandria"}, {"formula": "TiAu2", "space_group": "Cmcm", "share_of_atoms": 0.288, "formation_energy_eV_per_atom": -0.489, "structure_is_from": "our own calculations"}], "energy_above_that_mixture_meV_per_atom": 31}, "structure": {"cell": {"a": 3.069, "c": 20.424}, "sites": [["Ti", "6c", 0, 0, 0.2238], ["Au", "3a", 0, 0, 0], ["C", "3b", 0, 0, 0.5]], "relaxed_in": "r²SCAN", "before_relaxation": {"source": "a calculated one from the Alexandria database", "space_group": "R-3m", "cell": {"a": 3.073, "c": 20.688}, "sites": [["Ti", "6c", 0, 0, 0.223], ["Au", "3a", 0, 0, 0], ["C", "3b", 0, 0, 0.5]]}}, "notes_on_the_results": {"notes": ["Through its 3 C, Ti shares edges with 3 Ti, and corners with 9 Ti (Ti–C–Ti 93 to 180°). That count leaves out Au.", "Another structure of this formula, one from OQMD in space group Cmcm, lies 31 meV per atom below the crystal. That structure has a formation energy of −0.765 eV per atom and 13.7 Å³ per atom, and is listed with 8 atoms in its primitive cell. On its own mesh of k-points, that structure's gap is zero in r²SCAN.", "No lower state came from starting with parallel or opposed spins."]}, "run_times": {"relaxation_and_ground_state": ["The learned potential PET-MAD, first guess at the structure, which DFT may not use (4 atoms): 12 s on 4 vCPUs (AMD EPYC).", "Our DFT code, r²SCAN single point, 9 runs: from 5 s (4 atoms, 722 k-points, spin-polarised, light settings) to 12 s (8 atoms, 361 k-points, spin-polarised, light settings) on 4 vCPUs (AMD EPYC), summing to 72 s.", "Our DFT code, r²SCAN single point, 2 runs (8 atoms, 392 k-points, spin-polarised, light settings): 6 to 9 s each on 16 vCPUs (AMD EPYC).", "Our DFT code, r²SCAN relaxation (4 atoms, 722 k-points, 6 steps): 10 s on 4 vCPUs (AMD EPYC).", "Our DFT code, r²SCAN relaxation (4 atoms, 4,624 k-points, 5 steps): 9 s on 16 vCPUs (AMD EPYC).", "Our DFT code, r²SCAN single point with band energies (4 atoms, 1,024 k-points, bands at 438 k-points): 9 s on 4 vCPUs (AMD EPYC).", "Our DFT code, r²SCAN single point with density of states (4 atoms, 2,700 k-points): 13 s on 4 vCPUs (AMD EPYC).", "Our DFT code, r²SCAN+SOC single point with density of states (4 atoms, 2,700 k-points): 13 s on 16 vCPUs (Intel Xeon).", "Together these used 18 vCPU-minutes."]}}